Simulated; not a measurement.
{"formula": "Ti3Au2Ga", "space_group": "P4/mmm", "property": "electric field gradients and quadrupole couplings", "method": {"name": "r²SCAN", "program": "dft", "known_error": "These runs use the DFT code's usual PAW data, as the ground state did."}, "notes": ["The gradients are for atoms at rest. Vzz is the tensor's principal value of largest size. A coupling is the size of eQVzz/h, for the isotope's tabulated quadrupole moment Q (Stone, IAEA, INDC(NDS)-0833, 2021). A site's number counts its element's sites in the structure's order.", "Spin–orbit coupling is left out, which can move the gradients at and beside Au. In our tests it moved some heavy elements' by next to nothing, and Bi's in Bi₂Se₃ by over half.", "The gradients are those of the magnetic state, whose order, uneven filling of the orbitals or slight distortion can give a site a gradient or an asymmetry that the structure's symmetry forbids. Where it makes a site's atoms differ, the largest is given. An NQR line leaves out the hyperfine field of that order, which would split it.", "The remaining notes are on the crystal's structure and ground state.", "r²SCAN can give a metal moments that are too large, or that the real one lacks, and can choose the wrong order."], "caution": "Some of these results are doubtful; see the notes after them.", "structure": {"cell": {"a": 2.898, "c": 11.777}, "sites": [["Ti", "1a", 0, 0, 0], ["Ti", "2g", 0, 0, 0.3393], ["Au", "2h", 0.5, 0.5, 0.1691], ["Ga", "1d", 0.5, 0.5, 0.5]], "relaxed_in": "r²SCAN", "starting_structure": "a calculated one from the Alexandria database"}, "values": {"sites": {"Ti1": {"Vzz_1e21_V_per_m2": 2.55, "asymmetry": 0.0, "isotope": "49Ti", "quadrupole_coupling_size_MHz": 15.3, "highest_NQR_line_MHz": 3.27}, "Ti2": {"Vzz_1e21_V_per_m2": 1.51, "asymmetry": 0.0, "isotope": "49Ti", "quadrupole_coupling_size_MHz": 9.03, "highest_NQR_line_MHz": 1.93}, "Au": {"Vzz_1e21_V_per_m2": -19.2, "asymmetry": 0.0, "Vzz_axis": "along c", "isotope": "197Au", "quadrupole_coupling_size_MHz": 254, "highest_NQR_line_MHz": 127}, "Ga": {"Vzz_1e21_V_per_m2": -8.78, "asymmetry": 0.0, "isotope": "69Ga", "quadrupole_coupling_size_MHz": 36.3, "highest_NQR_line_MHz": 18.1}}}, "ground_state": {"method": "r²SCAN", "program": "dft", "energy_above_hull_meV_per_atom": 31, "magnetic_order": "ferrimagnetic", "kind_of_order_is_decided_in_this_method": false}, "notes_on_the_results": {"notes": ["The gradient at Au is less sure than the known error says. Those of linear gold(I) were 11 to 38% too small, and those of square-planar gold(III) up to 1.9 mm/s off, most of all where the measured one is near zero.", "At Ti1, Ti2 and Ga, a coarser mesh of k-points may change the gradient by up to a quarter, or by 0.04 × 10²¹ V/m² where it is small.", "The remaining notes are on the crystal's structure and ground state.", "The magnetic order is undecided, since the lowest states are too close to rank with confidence."]}, "run_times": {"this_property": ["r²SCAN single point with electric field gradients (6 atoms, 3,920 k-points, spin-polarised): 1.9 min on 4 vCPUs (Intel Xeon).", "r²SCAN single point with electric field gradients on a coarser k-mesh as a check (6 atoms, 1,936 k-points, spin-polarised): 95 s on 4 vCPUs (Intel Xeon).", "Together these used 14 vCPU-minutes."]}}